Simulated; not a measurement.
{"formula": "Sr2LaBiO6", "space_group": "P2_1/c", "property": "phonon spectrum", "method": {"name": "harmonic phonons by finite displacements in r²SCAN", "program": "The DFT code for the forces and phonopy 4.13 for the interpolation, with our own scripts for the force constants and sums", "known_error": "In our tests of r²SCAN on insulators without moments, the highest optical frequency at Γ, without any longitudinal shift, was typically 1.3% from the measured one (91 crystals) and the entropy at 298 K 1.2% (62), with nine in ten within about 6 and 4%, but one soft polar mode was 30% too low."}, "notes": ["The force constants are from frozen waves at 8 distinct wavevectors, on a superlattice that is at least 11 Å across.", "The LO–TO splitting is from Born charges and ε∞ found by perturbation theory with r²SCAN.", "The sums over the modes are given whether or not the crystal survives to each temperature, and leave out anharmonicity and thermal expansion.", "An instability between the calculated wavevectors could be missed, as could a weak one to a uniform strain.", "The Debye temperature is that of a Debye spectrum with the same mean frequency, and can lie far from the usual one, which rests on the sound waves.", "The dispersion's lines are in the reciprocal axes of the conventional cell, and run from Γ up to the wave that doubles the primitive cell. A point with * is interpolated, which is least sure for the lowest branches, and can make a real mode imaginary. At ζ = 0 the longitudinal modes have their shift for that direction.", "Wavevectors q are in the reciprocal axes of the conventional cell.", "The vibrations are calculated without spin–orbit coupling, which can shift them with such heavy atoms.", "The remaining notes are on the crystal's structure and ground state.", "The gap in r²SCAN is typically 20 to 30% too narrow, by our tests."], "caution": "The crystal's structure or ground state is in some doubt; see the notes after the results.", "values": {"has_imaginary_modes": false, "highest_frequency_cm-1": 625, "optical_frequencies_at_gamma_cm-1": [70, 72, 84, 92, 94, 100, 105, 106, 110, 110, 119, 122, 132, 138, 141, 144, 154, 157, 164, 172, 173, 178, 192, 197, 199, 203, 223, 225, 228, 237, 260, 265, 274, 284, 299, 312, 313, 325, 331, 342, 353, 359, 359, 393, 396, 457, 469, 472, 475, 478, 487, 489, 504, 506, 594, 623, 625], "frequencies_at_zone_boundary_cm-1": {"q = (1/2, 0, 0)": [40, 59, 64, 64, 80, 80, 83, 89, 93, 97, 98, 102, 124, 126, 131, 133, 140, 144, 145, 148, 158, 159, 159, 169, 176, 187, 196, 196, 205, 220, 238, 240, 243, 246, 274, 285, 309, 312, 316, 317, 320, 325, 338, 348, 389, 389, 395, 403, 436, 447, 448, 450, 493, 502, 505, 507, 610, 611, 618, 619], "q = (0, 0, 1/2)": [47, 47, 52, 52, 76, 76, 93, 93, 100, 100, 115, 115, 123, 123, 128, 128, 140, 140, 147, 147, 155, 155, 181, 181, 188, 188, 191, 191, 221, 221, 226, 226, 249, 249, 275, 275, 292, 292, 315, 315, 344, 344, 354, 354, 377, 377, 385, 385, 461, 461, 472, 472, 486, 486, 504, 504, 595, 595, 624, 624], "q = (1/2, 1/2, 1/2)": [52, 52, 63, 63, 87, 87, 89, 89, 91, 91, 101, 101, 105, 105, 120, 120, 142, 142, 148, 148, 154, 154, 163, 163, 187, 187, 187, 187, 231, 231, 234, 234, 256, 256, 283, 283, 306, 306, 308, 308, 329, 329, 335, 335, 390, 390, 400, 400, 470, 470, 478, 478, 489, 489, 500, 500, 603, 603, 621, 621], "q = (0, 1/2, 1/2)": [54, 54, 71, 71, 75, 75, 84, 84, 87, 87, 108, 108, 134, 134, 135, 135, 147, 147, 153, 153, 154, 154, 169, 169, 173, 173, 202, 202, 212, 212, 228, 228, 253, 253, 287, 287, 308, 308, 324, 324, 325, 325, 344, 344, 387, 387, 387, 387, 437, 437, 453, 453, 494, 494, 511, 511, 610, 610, 621, 621], "q = (1/2, 0, 1/2)": [60, 60, 70, 70, 74, 74, 85, 85, 91, 91, 97, 97, 124, 124, 131, 131, 139, 139, 141, 141, 166, 166, 172, 172, 174, 174, 195, 195, 223, 223, 227, 227, 252, 252, 273, 273, 307, 307, 316, 316, 324, 324, 342, 342, 390, 390, 401, 401, 446, 446, 471, 471, 483, 483, 504, 504, 611, 611, 619, 619], "q = (0, 1/2, 0)": [61, 61, 70, 70, 77, 77, 89, 89, 100, 100, 102, 102, 113, 113, 132, 132, 135, 135, 150, 150, 158, 158, 174, 174, 181, 181, 203, 203, 213, 213, 230, 230, 257, 257, 276, 276, 304, 304, 318, 318, 338, 338, 342, 342, 380, 380, 391, 391, 453, 453, 468, 468, 481, 481, 509, 509, 610, 610, 621, 621], "q = (1/2, 1/2, 0)": [62, 62, 74, 74, 80, 80, 88, 88, 90, 90, 100, 100, 107, 107, 116, 116, 134, 134, 148, 148, 160, 160, 171, 171, 185, 185, 189, 189, 226, 226, 252, 252, 254, 254, 280, 280, 301, 301, 306, 306, 330, 330, 336, 336, 387, 387, 401, 401, 455, 455, 482, 482, 491, 491, 500, 500, 605, 605, 621, 621]}, "dispersion_cm-1": {"(ζ, 0, 0)": {"ζ = 0": [0, 0, 0, 70, 78, 84, 93, 94, 100, 105, 106, 110, 119, 119, 122, 136, 138, 141, 144, 157, 158, 172, 173, 178, 186, 192, 197, 199, 203, 225, 228, 236, 237, 260, 265, 274, 289, 302, 312, 325, 331, 341, 353, 359, 359, 388, 393, 396, 457, 469, 472, 475, 481, 487, 497, 504, 594, 605, 623, 625], "ζ = 1/4*": [46, 49, 51, 69, 77, 79, 90, 91, 92, 102, 107, 110, 111, 125, 125, 129, 131, 140, 145, 152, 154, 161, 174, 177, 188, 191, 195, 196, 206, 223, 224, 241, 246, 255, 272, 279, 288, 303, 311, 321, 333, 334, 343, 352, 375, 392, 394, 401, 452, 452, 458, 463, 487, 498, 502, 502, 605, 606, 619, 624], "ζ = 1/2": [40, 59, 64, 64, 80, 80, 83, 89, 93, 97, 98, 102, 124, 126, 131, 133, 140, 144, 145, 148, 158, 159, 159, 169, 176, 187, 196, 196, 205, 220, 238, 240, 243, 246, 274, 285, 309, 312, 316, 317, 320, 325, 338, 348, 389, 389, 395, 403, 436, 447, 448, 450, 493, 502, 505, 507, 610, 611, 618, 619]}, "(0, ζ, 0)": {"ζ = 0": [0, 0, 0, 70, 72, 87, 92, 94, 100, 105, 106, 110, 110, 119, 122, 132, 141, 144, 147, 154, 157, 164, 173, 178, 185, 192, 197, 199, 204, 223, 225, 231, 237, 260, 272, 284, 299, 312, 313, 324, 325, 342, 353, 359, 359, 364, 393, 399, 457, 469, 472, 476, 478, 489, 501, 506, 594, 613, 623, 625], "ζ = 1/4*": [37, 41, 70, 75, 76, 83, 85, 92, 96, 98, 105, 106, 112, 118, 120, 129, 131, 141, 151, 155, 161, 161, 164, 177, 183, 191, 196, 204, 207, 220, 232, 241, 244, 244, 278, 281, 304, 307, 313, 323, 331, 334, 350, 353, 369, 372, 394, 395, 460, 461, 462, 476, 477, 488, 505, 507, 601, 612, 622, 625], "ζ = 1/2": [61, 61, 70, 70, 77, 77, 89, 89, 100, 100, 102, 102, 113, 113, 132, 132, 135, 135, 150, 150, 158, 158, 174, 174, 181, 181, 203, 203, 213, 213, 230, 230, 257, 257, 276, 276, 304, 304, 318, 318, 338, 338, 342, 342, 380, 380, 391, 391, 453, 453, 468, 468, 481, 481, 509, 509, 610, 610, 621, 621]}, "(0, 0, ζ)": {"ζ = 0": [0, 0, 0, 70, 82, 84, 94, 95, 100, 105, 106, 110, 119, 120, 122, 134, 138, 141, 144, 157, 164, 172, 173, 178, 180, 197, 198, 199, 203, 224, 228, 237, 238, 260, 265, 274, 284, 312, 313, 325, 331, 342, 353, 359, 359, 372, 393, 396, 457, 469, 472, 475, 485, 487, 504, 505, 594, 596, 623, 625], "ζ = 1/4*": [25, 28, 52, 63, 72, 76, 91, 94, 101, 104, 111, 118, 122, 124, 127, 130, 136, 137, 141, 155, 155, 172, 174, 180, 183, 191, 192, 198, 214, 223, 223, 235, 243, 255, 268, 279, 283, 307, 313, 319, 338, 342, 356, 357, 364, 376, 388, 393, 458, 468, 470, 474, 486, 487, 504, 505, 595, 596, 624, 624], "ζ = 1/2": [47, 47, 52, 52, 76, 76, 93, 93, 100, 100, 115, 115, 123, 123, 128, 128, 140, 140, 147, 147, 155, 155, 181, 181, 188, 188, 191, 191, 221, 221, 226, 226, 249, 249, 275, 275, 292, 292, 315, 315, 344, 344, 354, 354, 377, 377, 385, 385, 461, 461, 472, 472, 486, 486, 504, 504, 595, 595, 624, 624]}}, "density_of_states": {"bin_width_cm-1": 40, "percent_of_modes": [0, 8, 14, 13, 11, 7, 6, 7, 7, 6, 1, 7, 7, 0, 0, 6]}, "mean_frequency_cm-1": 264, "mean_frequency_by_element_cm-1": {"Sr": 126, "La": 143, "Bi": 161, "O": 347}, "debye_temperature_of_the_mean_frequency_K": 506, "widest_gap_cm-1": 82, "branch_groups": [{"branches": 48, "range_cm-1": [0, 403], "kinetic_energy_percent": {"O": 51, "Sr": 25, "La": 12, "Bi": 12}}, {"branches": 8, "range_cm-1": [436, 512], "kinetic_energy_percent": {"O": 97}}, {"branches": 4, "range_cm-1": [594, 625], "kinetic_energy_percent": {"O": 97}}], "zero_point_energy_meV_per_atom": 49.1, "vibrational_free_energy_meV_per_atom": {"50 K": 49, "100 K": 46, "200 K": 32, "298 K": 9, "600 K": -100, "1000 K": -303}, "vibrational_entropy_J_per_K_mol_atoms": {"50 K": 2.5, "100 K": 8.1, "200 K": 18.3, "298 K": 26.3, "600 K": 42.2, "1000 K": 54.6}, "isochoric_heat_capacity_J_per_K_mol_atoms": {"50 K": 5.1, "100 K": 11.3, "200 K": 18.2, "298 K": 21.2, "600 K": 23.9, "1000 K": 24.5}, "isochoric_specific_heat_at_298_K_J_per_g_K": 0.343, "mean_on_site_force_constant_N_per_m": {"Sr": 101, "La": 208, "Bi": 460, "O": 135}, "rms_displacement_along_one_axis_at_298_K_Å": {"Sr": 0.095, "La": 0.075, "Bi": 0.06, "O": 0.105}, "rms_displacement_along_one_axis_at_0_K_Å": {"Sr": 0.043, "La": 0.033, "Bi": 0.027, "O": 0.063}, "rms_displacement_by_axis_at_298_K_Å": {"Sr": {"a": 0.094, "b": 0.088, "c": 0.098}, "La": {"a": 0.076, "b": 0.072, "c": 0.079}, "Bi": {"a": 0.061, "b": 0.059, "c": 0.061}, "O": {"a": 0.102, "b": 0.102, "c": 0.107}}}, "structure": {"cell": {"a": 5.987, "b": 6.183, "c": 10.443, "beta": 124.69}, "sites": [["Sr", "4e", 0.2626, 0.0492, 0.7485], ["La", "2a", 0, 0, 0], ["Bi", "2d", 0.5, 0, 0.5], ["O", "4e", 0.1605, 0.0466, 0.2674], ["O", "4e", 0.2679, 0.6881, 0.0521], ["O", "4e", 0.3796, 0.2183, 0.062]], "relaxed_in": "r²SCAN", "starting_structure": "a calculated one from the Materials Project"}, "ground_state": {"method": "r²SCAN", "program": "dft", "energy_above_hull_meV_per_atom": 0, "magnetic_order": "none"}, "notes_on_the_results": {"notes": ["The optical frequencies at Γ are without the shift of the longitudinal modes, which takes none above the highest.", "The zone's boundary is listed only where a wave doubles the cell. The softest mode there has 38% of its kinetic energy on Sr, 37% on La and 24% on O.", "The remaining notes are on the crystal's structure and ground state.", "Learned potentials relaxed some other structures of this formula and put them higher, and DFT didn't calculate them, so one may still be lower."]}, "run_times": {"this_property": ["r²SCAN single point (20 atoms, 64 k-points): 73 s on 4 vCPUs (Intel Xeon).", "r²SCAN single point, 144 runs: from 12 s (20 atoms, 64 k-points) to 2.9 min (40 atoms, 32 k-points) on 16 vCPUs (Intel Xeon), summing to 1.8 h.", "r²SCAN DFPT permittivity and Born charges with their ground state (20 atoms, 60 k-points, 96-point k-mesh for the field's response in a reduced basis): 3.1 min on 16 vCPUs (Intel Xeon).", "phonopy, phonon spectrum and thermal properties from given force constants (20 atoms): 7 s on 4 vCPUs (AMD EPYC).", "phonopy, phonon density of states from given force constants (20 atoms): 3 s on 4 vCPUs (AMD EPYC).", "phonopy, phonon dispersion from given force constants (20 atoms): 2 s on 4 vCPUs (AMD EPYC).", "Together these used 29 vCPU-hours."]}}